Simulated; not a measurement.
{"formula": "C14H14Cl2N2O4Zn", "space_group": "C2/c", "property": "effective masses", "method": {"name": "r²SCAN+rVV10 without spin–orbit coupling or phonons, as the bare bands' conductivity masses, averaged over each edge's carriers at 300 K", "program": "The DFT code and BoltzTraP2 26.3.1"}, "notes": ["A carrier's mass is the harmonic mean over directions.", "The distance to the next band is the least at one k-point, among the states within 0.1 eV of the edge.", "Values are capped at 50 mₑ. A heavier mass is only rough, and the interpolation's noise can make it far too light.", "Coordinates of k are in the reciprocal axes of the conventional cell.", "The remaining notes are on the crystal's structure and ground state.", "In a crystal of molecules, the gap in r²SCAN+rVV10 was typically 35 to 45% narrower than by G₀W₀ in our tests."], "caution": "Some of these results are doubtful; see the notes after them.", "structure": {"cell": {"a": 30.476, "b": 4.667, "c": 11.316, "beta": 97.67}, "sites": [["N", "8f", 0.0492, 0.1904, 0.3452], ["H", "8f", 0.0376, 0.2618, 0.4209], ["H", "8f", 0.0546, 0.3652, 0.2947], ["H", "8f", 0.0633, 0.1831, 0.0213], ["H", "8f", 0.1204, 0.1878, 0.2306], ["H", "8f", 0.1301, 0.4921, 0.0688], ["H", "8f", 0.1867, 0.1201, 0.7781], ["H", "8f", 0.2426, 0.1239, 0.5823], ["Zn", "4e", 0, 0.9567, 0.25], ["C", "8f", 0.0884, 0.0227, 0.3745], ["C", "8f", 0.0906, 0.1687, 0.9695], ["C", "8f", 0.1228, 0.04, 0.3051], ["C", "8f", 0.1278, 0.3391, 0.9962], ["C", "8f", 0.1599, 0.1317, 0.8318], ["C", "8f", 0.1626, 0.3207, 0.9282], ["C", "8f", 0.2014, 0.4931, 0.4604], ["O", "8f", 0.2036, 0.3291, 0.5466], ["O", "8f", 0.2324, 0.5156, 0.3907], ["Cl", "8f", 0.0323, 0.3286, 0.6269]], "relaxed_in": "r²SCAN+rVV10", "starting_structure": "a measured one from the Crystallography Open Database"}, "values": {"electron_mass_mₑ": 1.5, "electron_masses_by_direction_mₑ": {"at 15° from the normal to the bc plane": 0.8, "along b": 1.5, "at 15° from c": 26}, "electron_density_of_states_mass_mₑ": 2.7, "effective_density_of_conduction_states_at_300_K_per_cm3": 1.1e+20, "conduction_bottom_at": "Γ", "distance_to_the_next_conduction_band_eV": 0.0, "hole_mass_mₑ": 3.3, "hole_masses_by_direction_mₑ": {"along b": 1.2, "at 21° from [101]": 35, "at 29° from [10−1]": "over 50"}, "hole_density_of_states_mass_mₑ": 5.6, "effective_density_of_valence_states_at_300_K_per_cm3": 3.3e+20, "valence_top_at": "zone-boundary point k = (0.5, 0.5, 0)", "distance_to_the_next_valence_band_eV": 0.0}, "ground_state": {"method": "r²SCAN+rVV10", "program": "dft", "energy_above_hull_meV_per_atom": 160, "magnetic_order": "none"}, "notes_on_the_results": {"notes": ["Holes, whose edge lies at the zone-boundary point k = (0.5, 0.5, 0): 1.17 mₑ along b, 34.6 at 21° from [101] and 70 at 29° from [10−1], with a harmonic mean of 3.34. Their density-of-states mass, with all bands and valleys, is 5.58 mₑ. At the edge's own wavevector, the next band lies 0.03 eV lower. Among the states within 0.1 eV of the edge, that vertical distance falls to zero."], "on_the_method": {"known_error": "We have no test on crystals of molecules or on bands as narrow as its holes', whose masses depend strongly on the functional, and whose real carriers often hop as small polarons."}}, "run_times": {"this_property": ["r²SCAN+rVV10 single point with band energies, 7 runs (74 atoms, 15 k-points): from 15 s (bands at 1 k-point) to 2.0 min (bands at 265 k-points) on 16 vCPUs, summing to 8.1 min.", "BoltzTraP2, band interpolation and Boltzmann transport (74 atoms, 8 bands, 688 irreducible k-points): 17 s on 4 vCPUs (AMD EPYC).", "Together these used 2.2 vCPU-hours."]}}